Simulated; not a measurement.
{"formula": "Ba5In2Al3Sn", "space_group": "P-6m2", "property": "orbital make-up of the electronic states", "method": {"name": "r²SCAN, with Löwdin's projections of the states", "program": "our DFT code", "known_error": "In our tests on 61 crystals, our DFT code and VASP agreed within 0.05 eV on a centre and 1 point on a share nine times in ten, but another choice of orbitals often changes a share by 10 to 60% of itself, and typically moves a centre by 0.1 eV, or by 0.3 for an early metal's d and 0.7 for a metal's p."}, "notes": ["Our DFT code projects the states on free atoms' orbitals, made orthogonal by Löwdin's method, and our own script averages over energy, so counts and shares are approximate.", "A shell's centre is the mean energy of the middle 80% of its filled states, over all its element's atoms, and its marks are the means around their 10% and 90% points. Its count includes its share of the bonds, so a formally empty shell has one too.", "Energies are from the Fermi level, and states are counted down to −17 eV. A shell may have gaps between its marks, so its centre is a mean and needn't be a level. Weight in a distant band can pull a mark far out, and the centre too.", "Densities of states are of both spins, and are converged to about 5%, except beside narrow peaks and in dips. Those at the Fermi level are averaged over about 0.1 eV, so beside a steep edge they take in its tail.", "The rest of the states lies in shells that aren't named, such as most elements' outer s, or in no orbital, as between the atoms. Most metals' empty p shells aren't projected on, so their neighbours' counts and shares take in part of that weight.", "The empty d shell of Ba is projected on for the shares, and not for the counts.", "The d shell of Ba is wide enough to take in part of the neighbours' states, so its weight at the Fermi level can be too high.", "These states are calculated without spin–orbit coupling, which would split Ba 5p, In 5p and Sn 5p."], "structure": {"cell": {"a": 6.16, "c": 11.341}, "sites": [["Ba", "1a", 0, 0, 0], ["Ba", "2h", "1/3", "2/3", 0.3281], ["Ba", "2i", "2/3", "1/3", 0.199], ["In", "2g", 0, 0, 0.3188], ["Al", "3k", 0.8158, 0.1842, 0.5], ["Sn", "1c", "1/3", "2/3", 0]], "relaxed_in": "r²SCAN", "starting_structure": "a calculated one, made by putting other elements into a structure from the Materials Project or the Crystallography Open Database and relaxing it with the learned potential PET-OMat"}, "values": {"filled_shells": {"Ba 5p": {"electrons_per_atom": 6.0, "centre_eV": -14.11, "lower_mark_eV": -14.7, "upper_mark_eV": -13.7}, "In 5s": {"electrons_per_atom": 1.4, "centre_eV": -5.13, "lower_mark_eV": -7.6, "upper_mark_eV": -2.2}, "In 5p": {"electrons_per_atom": 2.8, "centre_eV": -1.71, "lower_mark_eV": -6.1, "upper_mark_eV": -0.3}, "Al 3p": {"electrons_per_atom": 2.5, "centre_eV": -2.38, "lower_mark_eV": -7.0, "upper_mark_eV": -0.5}, "Sn 5s": {"electrons_per_atom": 1.7, "centre_eV": -6.22, "lower_mark_eV": -6.4, "upper_mark_eV": -6.0}, "Sn 5p": {"electrons_per_atom": 4.2, "centre_eV": -0.84, "lower_mark_eV": -1.5, "upper_mark_eV": -0.3}}, "states_at_the_fermi_level_per_eV_per_atom": 0.36, "mean_states_per_eV_per_atom_in_ranges_from_the_fermi_level": {"−1.5 to 0 eV": 0.8, "−0.3 to 0 eV": 0.57, "0 to 0.3 eV": 0.26, "0 to 1.5 eV": 0.53}, "shares_at_the_fermi_level_percent": {"Ba 5d": 36, "In 5p": 25, "Al 3p": 20, "Sn 5p": 10, "In 5s": 1, "the rest": 7}, "states_at_the_fermi_level_per_eV_per_atom_of_its_element": {"Ba 5d": 0.29, "In 5s": 0.028, "In 5p": 0.5, "Al 3p": 0.27, "Sn 5s": 0.005, "Sn 5p": 0.38}}, "ground_state": {"method": "r²SCAN", "program": "our DFT code", "energy_above_hull_meV_per_atom": 0, "magnetic_order": "none"}, "notes_on_the_results": {"notes": ["Within 1.5 eV of the Fermi level the density of states, per eV and atom and averaged over about 0.1 eV, is highest (1.15) at −1.00 eV. It stays above half of that from −1.43 to −0.12 eV. Within 1.5 eV of the Fermi level it is lowest (0.13) at +0.40 eV."]}, "run_times": {"this_property": ["Our DFT code, r²SCAN single point with density of states, 2 runs (11 atoms, 147 k-points, 864-point k-mesh for the density of states): 35 to 37 s each on 16 vCPUs (AMD EPYC).", "Of these, the runs added for the analysis of the shells (methods run: r²SCAN) used 9.9 vCPU-minutes.", "Of these, the runs added for the analysis of the Fermi level (methods run: r²SCAN) used 9.3 vCPU-minutes.", "A calculation may also rest on runs that weren't added for it."]}}